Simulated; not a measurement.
{"formula": "Li2Fe(HPO4)(PO4)", "space_group": "P2_1", "property": "magnetic ordering temperature, exchange couplings and magnons", "method": {"name": "r²SCAN+U (U = 2.5 eV on Fe) fit to collinear orders' energies, with a classical Monte Carlo", "program": "The DFT code and UppASD 6.0.2", "known_error": "On oxides and fluorides with a U it was mostly too low, and came within a quarter of the measured ordering temperature for 7 of 9 in our first test but only 1 of 11 in a second, where it gave 0.1 to 2 times the measured one, and it was far too high for a ferromagnetic iodide."}, "notes": ["The couplings are from the energies of collinear orders, with the relaxed crystal held. 17 runs were made, in cells of up to 56 atoms. The k-meshes have 20 to 45 points.", "The magnons are from linear spin-wave theory without anisotropy.", "The Curie–Weiss temperature is much rougher than an ordering temperature, and can have the wrong sign where couplings compete.", "A coupling's neighbours are the number of such pairs that an atom of its first site has, on average.", "With the same couplings, quantum spins S would have mean-field and Curie–Weiss temperatures (S + 1)/S times as large as these classical ones.", "With a U the couplings and magnons may still be too strong. Classical spins order too low, which can hide that in the temperature.", "The remaining notes are on the crystal's structure and ground state.", "In our tests on oxides, the gap in r²SCAN with a U missed measured ones by 0.5 eV on average, and was about as often too wide as too narrow.", "r²SCAN+U can choose the wrong magnetic order, or give one to a crystal that really has none."], "values": {"neel_temperature_K": 25, "mean_field_temperature_K": 34, "curie_weiss_temperature_K": -36, "model_keeps_the_order": true, "magnon_bandwidth_meV": 3.6, "fastest_magnon_speed_km_per_s": 2.2, "slowest_magnon_speed_km_per_s": 0.93, "mean_spins_with_what_they_induce_μB": {"Fe": 5.0}, "chief_couplings": [{"pair": "Fe–Fe", "distance_Å": 4.82, "neighbours": 2, "spins": "parallel", "J_meV": -0.12}, {"pair": "Fe–Fe", "distance_Å": 5.57, "neighbours": 2, "spins": "opposed", "J_meV": -0.88}, {"pair": "Fe–Fe", "distance_Å": 5.65, "neighbours": 2, "spins": "opposed", "J_meV": -0.52}, {"pair": "Fe–Fe", "distance_Å": 6.29, "neighbours": 2, "spins": "opposed", "J_meV": -1.87}, {"pair": "Fe–Fe", "distance_Å": 6.41, "neighbours": 2, "spins": "opposed", "J_meV": -1.24}, {"pair": "Fe–Fe", "distance_Å": 7.86, "neighbours": 2, "spins": "parallel", "J_meV": -0.04}]}, "structure": {"cell": {"a": 4.824, "b": 8, "c": 7.506, "beta": 104.22}, "sites": [["Li", "2a", 0.1299, 0, 0.0914], ["Li", "2a", 0.3542, 0.2644, 0.4101], ["Fe", "2a", 0.2481, 0.6322, 0.2549], ["H", "2a", 0.2822, 0.6473, 0.7641], ["P", "2a", 0.1188, 0.98, 0.4821], ["P", "2a", 0.3833, 0.2893, 0.0113], ["O", "2a", 0.0005, 0.5738, 0.6981], ["O", "2a", 0.1048, 0.4557, 0.4046], ["O", "2a", 0.1391, 0.1766, 0.91], ["O", "2a", 0.2364, 0.8094, 0.4403], ["O", "2a", 0.2662, 0.4554, 0.0614], ["O", "2a", 0.3659, 0.0873, 0.5945], ["O", "2a", 0.39, 0.8113, 0.0971], ["O", "2a", 0.4885, 0.6966, 0.8012]], "relaxed_in": "r²SCAN+U (U = 2.5 eV on Fe)", "starting_structure": "a calculated one from the Materials Project"}, "ground_state": {"method": "r²SCAN+U", "program": "dft", "energy_above_hull_meV_per_atom": 0, "magnetic_order": "antiferromagnetic"}, "notes_on_the_results": {"notes": ["They are fitted to E = −Σ J e·e over pairs of unit vectors, so a positive J favours parallel spins. There are 7 couplings, out to 7.9 Å, which take in those of longer bonds. Of the couplings, 1 is too small to tell from none, and taken as none. The fit misses the energies by 0.02 meV per spin, where those energies span 9.0 meV per spin.", "All of one atom's couplings add up to: Fe +8.70 meV. In such a sum each counts as positive where it favours this order. In the model, parallel spins lie 9.0 meV per spin above this order, with the structure held.", "In the model this order is stable against every small turn, so no spiral, canting or other order lies lower."]}, "run_times": {"this_property": ["r²SCAN+U single point, 17 runs (spin-polarised): from 10 s (56 atoms, 20 k-points) to 40 s (56 atoms, 3×3×3 k-mesh) on 16 vCPUs, summing to 6.1 min.", "UppASD, classical Heisenberg Monte Carlo temperature scan with the model's ground state and spin waves (2 spins and 12 couplings per cell, supercells of some thousands of spins): 17 s on 16 vCPUs (AMD EPYC).", "Together these used 1.7 vCPU-hours."]}}